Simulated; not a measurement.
{"property": "binding energies and charge levels of a defect pair", "host": "wurtzite AlN", "formula": "AlN", "space_group": "P6_3mc", "defect": "Hf on a site of Al next to Sc on a site of Al", "symbol": "Hf_Al–Sc_Al", "method": "The defects' values and the gaps are calculated by DFT, and not measured. The main ones are the hybrid HSE06's, with PBE0's and r²SCAN's beside them where those were obtained. The program is the DFT code, a plane-wave PAW code, at 420 eV, with one mean-value k-point in each supercell. In every functional the cell is held at r²SCAN's lattice, and the host's sites and the distances between them are r²SCAN's. At each charge r²SCAN relaxed many starts in the small cell (sites, bonds made or broken, spins and random moves), and the best of those in the main cell. HSE06 then relaxed the best few at the charges that might be stable, with further starts where a carrier might settle on one atom. PBE0, whose gap is wider, relaxed HSE06's lowest states again. Charged cells have Kumagai and Oba's correction (Phys. Rev. B 89, 195205), by our own code, with the static permittivity. Band edges are the perfect crystal's in the same functional, a hybrid's from a coarse mesh plus r²SCAN's change to a fine one, and they aren't shifted to the measured gap. As a check of the size, r²SCAN's lowest structures were relaxed again in the large cell. There is no spin–orbit coupling, dispersion term or vibrational energy. Each run's spin is collinear and fixed. Open shells with no net spin were tried only on dangling bonds in a covalent crystal, or where some moments had turned over by themselves. Holes on separate anions were mostly tried only with parallel spins, so their net spin is undecided.", "known_error": "Against 60 measured levels of pairs, most of them in Si and none a deep one in an oxide, this method's HSE06 missed by 0.09 eV on average and by at most 0.42, so close levels or spins may be in the wrong order, and 14 of the 60 came out metastable or at or beyond a band's edge. Against 18 measured binding energies HSE06 missed by 0.21 eV on average and by at most 0.74, nearly always binding too strongly. Other functionals' values weren't checked against measurements. Levels in wide-gap oxides and nitrides are probably less sure, since they move with the share of exact exchange. The large cell moved about 95% of r²SCAN's levels and bindings by 0.09 eV or less, though it tends to move a layered host's further. Searching 61 defects again, with three times the random moves, found a lower state in HSE06 for 5 of them, by 0.2 to 0.5 eV, and at 7 of 183 stable charges.", "definitions": "The two parts are nearest neighbours of their kinds of site, and an interstitial lies beside its partner or on an atom beside it. A binding energy is the separate parts' energy less the pair's, so it's positive where they attract. At a fixed charge the parts share it in the cheapest way that their counted states allow, which may leave a hole (h⁺) or an electron (e⁻) to the crystal. At a given Fermi level each has its own stable charge, and electrons come and go at that level. A neutral defect is the lowest of its neutral state and its charged ones with their carriers given to the crystal, at the band's edge or self-trapped. Each charge has the lowest sites, shape and spin that were found for it, so a level may join states on unlike sites. Levels are thermodynamic. Stable charges, structures and unlabelled values are HSE06's. A level at or just beyond an edge is of a localised state, and may lie inside the real gap, above all where HSE06's is too narrow. Another functional's values are for the same charges, from its own valence band, and may lie outside its own gap. They're left out where no such state was obtained in it, or its lowest isn't counted. A state isn't counted if a carrier has over 30% of its weight spread on the far half of the atoms, so shallow, hydrogen-like levels are missing, and such a donor or acceptor shows as charged across the gap. Nor is one in which the host breaks down at an extreme charge, by joining its anions with more holes than the parts bring or by further atoms leaving their sites, though most that have a milder charge's shape do count, as do most pairs with v_O at +2. Such states weren't searched in full. A state's energy is its cell's less the perfect cell's, with its electrons exchanged at the valence band's top and no reservoir for its atoms. Its nearest atoms are in Å from its middle. An atom's moment is the spin in its share of the cell, which can be a neighbour's dangling bond's. A small v is a vacancy.", "notes_with_values_in_HSE06_unless_they_name_another_method": ["Some of these results are doubtful; see the notes after them."], "band_gap_eV": {"HSE06": 5.6, "PBE0": 6.32, "r2SCAN": 4.88}, "binding_energies": {"at_fixed_charge": [{"reaction": "Hf_Al(+1) + Sc_Al(0) → Hf_Al–Sc_Al(+1)", "binding_eV": {"HSE06": 0.01, "PBE0": 0.01, "r2SCAN": 0.02, "r2SCAN_in_the_large_cell": 0.03}}, {"reaction": "Hf_Al(0) + Sc_Al(0) → Hf_Al–Sc_Al(0)", "binding_eV": {"HSE06": 0.52, "PBE0": 0.53, "r2SCAN": 0.51, "r2SCAN_in_the_large_cell": 0.53}}, {"reaction": "Hf_Al(-1) + Sc_Al(0) → Hf_Al–Sc_Al(-1)", "binding_eV": {"HSE06": 0.78, "PBE0": 0.78, "r2SCAN": 0.79, "r2SCAN_in_the_large_cell": 0.84}}], "by_fermi_level_in_HSE06": [{"fermi_level": "the valence band's top", "reaction": "Hf_Al(+1) + Sc_Al(0) → Hf_Al–Sc_Al(+1)", "binding_eV": {"HSE06": 0.01}}, {"fermi_level": "mid-gap", "reaction": "Hf_Al(+1) + Sc_Al(0) → Hf_Al–Sc_Al(+1)", "binding_eV": {"HSE06": 0.01}}, {"fermi_level": "the conduction band's bottom", "reaction": "Hf_Al(-1) + Sc_Al(0) → Hf_Al–Sc_Al(-1)", "binding_eV": {"HSE06": 0.78}}], "between_neutral_defects_in_HSE06": {"binding_eV": {"HSE06": 0.52}, "with_their_carriers_in_the_crystal": []}, "further_apart_in_r2SCAN": {"charge": 1, "about": "Some pairings beyond nearest neighbours, on the nearest pair's kinds of site, each relaxed once at its spin, with no search. A negative energy means that it's bound more strongly.", "pairings": [{"sites_apart_Å": 4.37, "energy_above_the_nearest_pair_eV": {"r2SCAN": 0.0}}, {"sites_apart_Å": 4.37, "energy_above_the_nearest_pair_eV": {"r2SCAN": 0.01}}, {"sites_apart_Å": 4.37, "energy_above_the_nearest_pair_eV": {"r2SCAN": 0.02}}]}}, "stable_charges_in_HSE06": [1, 0, -1], "charge_transition_levels": [{"transition": "(+1/0)", "above_valence_band_eV": {"HSE06": 4.43, "PBE0": 4.81, "r2SCAN": 3.84, "r2SCAN_in_the_large_cell": 3.83}, "below_conduction_band_in_HSE06_eV": 1.17}, {"transition": "(0/-1)", "above_valence_band_eV": {"HSE06": 5.19, "PBE0": 5.58, "r2SCAN": 4.59, "r2SCAN_in_the_large_cell": 4.56}, "below_conduction_band_in_HSE06_eV": 0.4}], "parts_alone": {"Hf_Al": {"stable_charges_in_HSE06": [1, 0, -1], "charge_transition_levels": [{"transition": "(+1/0)", "above_valence_band_eV": {"HSE06": 4.94, "PBE0": 5.32, "r2SCAN": 4.33, "r2SCAN_in_the_large_cell": 4.34}, "below_conduction_band_in_HSE06_eV": 0.66}, {"transition": "(0/-1)", "above_valence_band_eV": {"HSE06": 5.45, "PBE0": 5.83, "r2SCAN": 4.87, "r2SCAN_in_the_large_cell": 4.87}, "below_conduction_band_in_HSE06_eV": 0.15}]}, "Sc_Al": {"stable_charges_in_HSE06": [0], "charge_transition_levels": [], "levels_at_or_just_beyond_an_edge_in_HSE06": [{"transition": "(0/-1)", "above_valence_band_eV": {"HSE06": 5.73, "PBE0": 6.12, "r2SCAN": 5.12, "r2SCAN_in_the_large_cell": 5.1}, "below_conduction_band_in_HSE06_eV": -0.14, "below_conduction_band_in_PBE0_eV": 0.21}]}}, "states": [{"method": "HSE06", "charge": 1, "stable_for_fermi_levels_eV": [0.0, 4.43], "net_spin_μB": 0, "structure": "One Hf lies on a 4-fold site of Al, with 4 N at 2.01 to 2.04 Å. One Sc lies on a 4-fold site of Al, with 5 N at 2.01 to 2.81 Å. Those two atoms are 3.20 Å apart.", "energy_eV": {"HSE06": -16783.891}, "of_which_Kumagai_Oba_correction_eV": 0.487, "nearest_atoms": ["Hf -0.81 -0.47 1.30", "Sc 0.81 0.47 -1.30", "N 0.87 0.50 0.80", "N 2.48 -0.55 -1.78", "N 0.77 2.43 -1.78", "N -2.48 0.52 0.72", "N -0.79 -2.41 0.72", "N -0.80 -0.46 3.34", "N -0.93 -0.54 -1.69"]}, {"method": "HSE06", "charge": 0, "stable_for_fermi_levels_eV": [4.43, 5.19], "net_spin_μB": 1, "structure": "One Hf lies on a 4-fold site of Al, with 4 N at 2.02 to 2.09 Å. One Sc lies on a 4-fold site of Al, with 4 N at 2.05 to 2.10 Å. Those two atoms are 3.02 Å apart. Its largest moments, in μB, are 0.30 on Sc and 0.27 on Hf.", "energy_eV": {"HSE06": -16779.464}, "of_which_Kumagai_Oba_correction_eV": 0, "nearest_atoms": ["Hf -0.75 -1.31 0.00", "Sc 0.75 1.31 0.00", "N -1.03 0.56 -0.72", "N 0.87 -2.35 -0.66", "N 2.47 0.40 -0.65", "N -0.84 -1.34 2.05", "N 0.74 1.39 2.09", "N -2.51 -2.28 -0.60", "N 0.72 3.32 -0.60"], "next_state_found": {"method": "HSE06", "higher_by_eV": {"HSE06": 0.18}, "net_spin_μB": 1, "structure": "One Hf lies on a 4-fold site of Al, with 5 N at 2.02 to 2.92 Å. One Sc lies on a 4-fold site of Al, with 4 N at 2.05 to 2.12 Å. Those two atoms are 3.01 Å apart. Its largest moments, in μB, are 0.34 on Hf and 0.26 on Sc."}}, {"method": "HSE06", "charge": -1, "stable_for_fermi_levels_eV": [5.19, 5.6], "net_spin_μB": 2, "structure": "One Sc lies on a 4-fold site of Al, with 4 N at 2.08 to 2.15 Å. One Hf lies 0.34 Å from a 4-fold site of Al, with 5 N at 2.06 to 2.79 Å. Those two atoms are 2.79 Å apart. Its largest moments, in μB, are 0.65 on Hf, 0.55 on Sc and 0.10 on N.", "energy_eV": {"HSE06": -16774.269}, "of_which_Kumagai_Oba_correction_eV": -0.083, "nearest_atoms": ["Sc 0.75 0.43 -1.09", "Hf -0.75 -0.43 1.09", "N 1.03 0.60 1.04", "N -2.55 0.55 0.79", "N 2.48 -0.55 -1.70", "N -0.81 -2.50 0.79", "N 0.76 2.43 -1.70", "N -1.03 -0.60 -1.68", "N -0.78 -0.45 3.33"], "next_state_found": {"method": "HSE06", "higher_by_eV": {"HSE06": 0.13}, "net_spin_μB": 0, "structure": "One Hf lies on a 4-fold site of Al, with 4 N at 2.03 to 2.19 Å. One Sc lies on a 4-fold site of Al, with 4 N at 2.06 to 2.16 Å. Those two atoms are 2.91 Å apart."}}, {"method": "HSE06", "charge": -2, "stable_for_fermi_levels_eV": null, "net_spin_μB": 1, "structure": "One Hf lies on a 4-fold site of Al, with 5 N at 2.04 to 2.86 Å. One Sc lies on a 4-fold site of Al, with 4 N at 2.07 to 2.19 Å. Those two atoms are 2.82 Å apart. Its largest moments, in μB, are 0.33 on Hf and 0.27 on Sc.", "energy_eV": {"HSE06": -16768.462}, "of_which_Kumagai_Oba_correction_eV": 0.225}, {"method": "HSE06", "charge": -3, "stable_for_fermi_levels_eV": null, "net_spin_μB": 0, "structure": "One Hf lies 0.34 Å from a 4-fold site of Al, with 5 N at 2.04 to 2.86 Å. One Sc lies on a 4-fold site of Al, with 4 N at 2.06 to 2.21 Å. Those two atoms are 2.79 Å apart.", "energy_eV": {"HSE06": -16762.069}, "of_which_Kumagai_Oba_correction_eV": 0.936}], "search": {"charges_tried": [-3, -2, -1, 0, 1, 2, 3], "r2SCAN_relaxations_in_the_small_cell": 361, "r2SCAN_relaxations_in_the_main_cell": 37, "HSE06_relaxations": 13}, "host_crystal": {"lattice": "relaxed in r²SCAN", "primitive_cell_Å": ["3.1066 0.0000 0.0000", "-1.5533 2.6904 0.0000", "0.0000 0.0000 4.9785"], "atoms_Å": ["Al 0.0000 1.7936 0.0010", "Al 1.5533 0.8968 2.4902", "N 0.0000 1.7936 1.9008", "N 1.5533 0.8968 4.3900"], "static_permittivity_in_r2SCAN_xx_yy_zz": [7.7, 7.7, 9.1], "supercells": {"small": {"atoms": 72, "nearest_image_Å": 9.6}, "main": {"atoms": 160, "nearest_image_Å": 12.4, "matrix": [[-4, 0, 0], [1, -2, 2], [2, 5, 0]], "k_point": [0.188, 0.145, 0.25]}, "large": {"atoms": 320, "nearest_image_Å": 15.9}}}, "notes_on_the_results": {"notes_with_values_in_HSE06_unless_they_name_another_method": ["Hf_Al(-1) has another spin within 0.1 eV, so its spin is undecided."]}, "run_times": ["search of many r²SCAN relaxations, four at a time, in the small cell, 10 runs (72 atoms): 426 to 1,512 s each on 16 vCPUs (AMD EPYC, Intel Xeon).", "r²SCAN relaxation, in the main cell, 41 runs: 26 to 136 s each on 8 vCPUs (AMD EPYC, Intel Xeon).", "HSE06 band edges, in the primitive cell (4 atoms): 8 s on 32 vCPUs (AMD EPYC).", "r²SCAN band edges, in the primitive cell, 2 runs (4 atoms): 6 to 10 s each on 32 vCPUs (AMD EPYC).", "HSE06 relaxation, in the main cell, 14 runs: 5 to 12 s each on one H100.", "r²SCAN relaxation, in the large cell: 29 s on 32 vCPUs (AMD EPYC).", "r²SCAN relaxation, in the large cell, 3 runs: 5 to 7 s each on one H100.", "PBE0 relaxation, in the main cell, 4 runs: 4 to 7 s each on one H100.", "PBE0 band edges, in the primitive cell (4 atoms): 9 s on 32 vCPUs (AMD EPYC)."]}